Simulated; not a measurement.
{"formula": "Mg2In2Se5", "space_group": "P-3m1", "property": "point defect", "of": {"defect": "interstitial Se"}, "method": {"name": "r²SCAN+rVV10 supercell at one k-point, searched from several starting structures in PBEsol, corrected for its size, and set against HSE06's band edges", "program": "VASP 6.6.1, with our DFT code for the band edges and the permittivity, and pydefect 0.10.1 for the correction"}, "notes": ["Charges from +2 to −2 were calculated, in a supercell of 63 atoms whose images lie 10.6 Å apart. There, at one mean-value k-point, away from Γ, VASP relaxed 18 defect structures with PBEsol, and then, with r²SCAN+rVV10, the best at each charge that the defect held. A relaxation stops, often at its first step in the second functional, once it is predicted to gain under 4 meV more in the first or 8 meV in the second, and that gain is counted. One that runs out of steps may have up to 50 meV left. The size correction (after Kumagai and Oba) uses a static permittivity of 9.0 to 13.5 by axis."], "caution": "Some of these results are doubtful; see the notes after them.", "structure": {"cell": {"a": 4.021, "c": 16.431}, "sites": [["Mg", "2d", "1/3", "2/3", 0.0957], ["In", "2d", "1/3", "2/3", 0.6714], ["Se", "1a", 0, 0, 0], ["Se", "2d", "1/3", "2/3", 0.404], ["Se", "2d", "1/3", "2/3", 0.8233]], "relaxed_in": "r²SCAN+rVV10", "starting_structure": "a calculated one, made by putting other elements into a structure from the Materials Project or the Crystallography Open Database and relaxing it with the learned potential PET-OMat"}, "values": {"host_band_gap_eV": 1.45, "stable_charges": [2, 1, 0], "transition_levels": [{"charges": "+2/+1", "above_valence_band_eV": 0.43, "below_conduction_band_eV": 1.02}, {"charges": "+1/0", "above_valence_band_eV": 0.51, "below_conduction_band_eV": 0.94}], "formation_energy_with_fermi_level_at_valence_band_top_eV": {"+2": 0.48, "+1": 0.91, "0": 1.42, "-2": 5.24}, "formation_energy_with_fermi_level_in_mid_gap_eV": 1.42, "growth_for_these_energies": {"favours_the_defect": "most", "chemical_potentials_from_elements_at_0_K_eV": {"Se": -0.07}, "in_equilibrium_with": ["the phases into which the crystal would decompose, in its place", "solid MgSe from the Materials Project", "solid MgSe₂ from the Materials Project"]}, "opposite_growth": {"chemical_potentials_from_elements_at_0_K_eV": {"Se": -0.86}, "in_equilibrium_with": ["the phases into which the crystal would decompose, in its place", "solid MgSe from the Materials Project", "solid MgIn₂Se₄ from the Materials Project", "solid InSe from the Materials Project"], "adds_to_formation_energy_eV": 0.8}, "unpaired_electrons": {"+2": 0, "+1": 1, "0": 0}, "capture_of_a_carrier": {"charge_before": 1, "captures": "electron", "zero_phonon_line_eV": 0.94, "relaxation_energy_eV": 0.74, "mean_phonon_energy_meV": null, "huang_rhys_factor": null, "classical_barrier_to_nonradiative_capture_eV": null, "emission_peak_if_radiative_eV": null, "emission_width_at_300_K_eV": null}}, "ground_state": {"method": "r²SCAN+rVV10", "program": "our DFT code", "energy_above_hull_meV_per_atom": 11, "magnetic_order": "none"}, "notes_on_the_results": {"notes": ["Aligned by the mean electrostatic potential, HSE06's valence-band top lies 0.27 eV below r²SCAN+rVV10's, and its conduction-band bottom 0.13 eV above r²SCAN+rVV10's, whose gap is 1.05 eV with the supercell's settings. Unless it is said below, a deep level stays put while those edges move, so its depth changes by that edge's shift.", "No negative state was found to be stable in the gap (though the crossing (0/−2) lies only 0.46 eV inside the conduction band).", "At a charge of 0, it has 1 Se at 2.28 Å and 3 Mg at 2.56 to 2.61 Å, and one Se atom has moved 1.1 Å away from it. At a charge of +1, with one unpaired electron and 78% of the atoms' spin on three Se, it has 1 Se at 2.38 Å and 1 Mg at 2.70 Å, and one Se atom has moved 1.3 Å away from it. At a charge of +2, it has 2 Se at 2.40 to 2.47 Å and 1 Mg at 2.82 Å, and one Se atom has moved 1.2 Å away from it.", "These energies put the crystal 11 meV per atom above its competing phases of other formulas, which is within the functional's error, so it is taken as level with them, which narrows the chemical potentials' range or fixes them. From its element at 0 K, whatever else that would form, it costs 0.07 eV less.", "At a charge of +1 the defect can capture an electron from the conduction-band bottom, which frees 0.94 eV. The atoms then rearrange, by 37.3 amu^½ Å in mass-weighted distance, and give 0.74 eV to phonons, so the emission peaks at 0.20 eV. Of that relaxation, 0.14 eV is the correction for the cell's size, mostly for the ions' polarisation beyond it. The motion and its forces are only those within the cell. An atom moves by 1.5 Å or more, so that distance is too long if a like site lies nearer. By the forces that set off that motion, the phonons' mean energy is 20 meV, and so the Huang–Rhys factor is 37. That makes the band 0.29 eV wide at half its height in the cold, and 0.47 eV at 300 K. The two states' parabolas cross 0.01 eV up, which is the classical barrier to capture without light. Any error in HSE06's gap passes into these energies. One pair of parabolas doesn't describe so long a move, so the phonons' energy, the Huang–Rhys factor and the barrier can't be trusted. By these energies so much of what the capture frees goes to phonons that it would hardly give light, so its peak and width are only for information. In our tests in GaN, this method's emission peaks were 0.15 to 0.9 eV too low.", "With the Fermi level at the valence-band top, the formation energy is 4.14 eV at a charge of −1. By these runs that charge is never stable, and in a larger cell the defect may not keep it.", "The charge +1 is stable by only 0.04 eV, which is within this method's error, so it may not be stable at all. Each charge's spin was chosen at a k-point that splits degenerate levels, and in PBEsol unless another came close there, so a higher one may be the true one. Only its likeliest places were calculated, so a lower one may have been missed. Only the nearest neighbours are listed, so longer bonds may be left out.", "The remaining notes are on the crystal's structure and ground state.", "At its size, the gap in r²SCAN+rVV10 is typically 20 to 40% too narrow, by our tests, and can be under half the real one."], "on_the_method": {"known_error": "This sort of defect wasn't checked systematically, but donors' levels deeper than 0.1 eV were 0.4 eV from measured ones on average, and anion vacancies' 0.6 eV; formation energies were 0.5 eV off for Schottky and Frenkel pairs, nearly all in halides, and a like calculation of neutral oxygen vacancies was 0.8 eV off."}}, "run_times": {"this_property": ["Our DFT code, r²SCAN single point, 2 runs (9 atoms): 5 s (72 k-points) and 7 s (225 k-points) on 4 vCPUs.", "Our DFT code, r²SCAN single point with band energies, 2 runs (9 atoms, 72 k-points): 6 s (bands at 4 k-points) and 10 s (bands at 59 k-points) on 4 vCPUs.", "Our DFT code, HSE06 single point (9 atoms, 98 k-points): 62 s on 16 vCPUs (Intel Xeon).", "Our DFT code, r²SCAN single point with band energies (9 atoms, 98 k-points, bands at 4 k-points): 7 s on 4 vCPUs (Intel Xeon 6975P-C).", "Our DFT code, r²SCAN DFPT Γ-point phonons, permittivity and Born charges with their ground state (9 atoms, 144 k-points, 288-point k-mesh for the density and further k-points of its own for the field's response): 3.3 min on 4 vCPUs (AMD EPYC 9R45).", "pydefect, finite-size charge corrections, 17 runs: 2 to 4 s each on 4 vCPUs, summing to 41 s.", "Its runs, timed or not, include those on the perfect crystal, and any on an element, but not those behind its hull of competing phases."]}}